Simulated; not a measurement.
{"formula": "Ti3Al", "space_group": "Pm-3m", "property": "shifts of the vibrations at Γ with pressure", "method": {"name": "harmonic modes at Γ, from force constants by displacements in r²SCAN, in cells with 2% less and more volume, with the shape and atoms relaxed, in the same magnetic order", "program": "The DFT code, with our own scripts for the modes and their slopes", "known_error": "In our only test on a metal, Sb, the slope was nearly twice the measured one, while in 14 insulators without moments, half of 62 measured slopes, all under 10 cm⁻¹ per GPa, were met within 0.4."}, "notes": ["A Grüneisen parameter is −d ln ν/d ln V, and a slope is that times the frequency over the bulk modulus, both at zero pressure and 0 K.", "In our tests on 20 non-magnetic metals in r²SCAN, 1.5 times the k-points along each axis changed the highest line's Grüneisen parameter by 3% or less in 18, and by 10 and 14% in the other two.", "The magnetic order lowers the symmetry, and so splits some lines. Their means are given.", "In our tests, two codes' Grüneisen parameters differed by up to 0.15 for lines above 170 cm⁻¹, and mostly by up to 0.4 for those from 90 to 150, and none under 90 was compared.", "The k-points can move a metal's low modes far: in our tests a denser mesh raised one by half in one metal, and made a large imaginary one real in another."], "caution": "Some of these results are doubtful; see the notes after them.", "structure": {"cell": {"a": 4.048}, "sites": [["Ti", "3c", 0, 0.5, 0.5], ["Al", "1a", 0, 0, 0]], "relaxed_in": "r²SCAN", "starting_structure": "a calculated one from the Alexandria database"}, "values": {"highest_mode_slope_cm-1_per_GPa": 4.4, "highest_mode_gruneisen_parameter": 1.6, "least_gruneisen_parameter_of_modes_from_50_cm-1": 1.31, "modes": [{"frequency_cm-1": 223, "symmetry": "T1u", "allowed_in": "infrared", "gruneisen_parameter": 1.31, "slope_cm-1_per_GPa": 2.7, "kinetic_energy_and_motion": "Ti 99%"}, {"frequency_cm-1": 250, "symmetry": "T2u", "allowed_in": "neither Raman nor infrared", "gruneisen_parameter": 1.37, "slope_cm-1_per_GPa": 3.2, "kinetic_energy_and_motion": "Ti 100%"}, {"frequency_cm-1": 298, "symmetry": "T1u", "allowed_in": "infrared", "gruneisen_parameter": 1.6, "slope_cm-1_per_GPa": 4.4, "kinetic_energy_and_motion": "Al 83%, Ti 17%"}], "bulk_modulus_GPa": 108}, "measured": ["Measured on Ti3Al (P63/mmc): bulk modulus 113 GPa."], "ground_state": {"method": "r²SCAN", "program": "dft", "energy_above_hull_meV_per_atom": 28, "magnetic_order": "antiferromagnetic"}, "notes_on_the_results": {"notes": ["If it's really a metal, free electrons largely hide the infrared lines.", "Its harmonic spectrum, by frozen waves, isn't settled, since shifts of the atoms by about 0.003 Å changed the energy or the moments by more than harmonic forces allow. So its stability isn't known, and the same may have spoilt the numbers here.", "The remaining notes are on the crystal's structure and ground state.", "The crystal lies 28 meV per atom above another structure of this formula, one from the Materials Project in space group P6_3/mmc.", "DFT often gives a metal weak moments that the real one lacks, so this one's may not be real.", "In its magnetic order, a distortion strains the crystal by up to 0.4%, which is averaged out in the structure that is given."]}, "run_times": {"this_property": ["r²SCAN relaxation in a fixed cell, 5 runs (8 atoms, 648 k-points, spin-polarised, 1 step): 9 to 17 s each on 16 vCPUs, summing to 66 s.", "r²SCAN finite-difference Γ-point phonons with their ground state, 3 runs (8 atoms, 648 k-points, spin-polarised): 4.0 to 4.4 min each on 16 vCPUs (AMD EPYC), summing to 12 min.", "Together these used 3.6 vCPU-hours."]}}